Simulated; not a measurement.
{"formula": "AgBS2", "space_group": "R3c", "property": "point defect", "of": {"defect": "B vacancy"}, "method": {"name": "r²SCAN supercell at one k-point, searched from several starting structures in PBEsol, corrected for its size, and set against HSE06's band edges", "program": "VASP 6.6.1, with our DFT code for the band edges and the permittivity, and pydefect 0.10.1 for the correction"}, "notes": ["Charges from +1 to −3 were calculated, in a supercell of 48 atoms whose images lie 10.2 Å apart. There, at one mean-value k-point, away from Γ, VASP relaxed 30 defect structures with PBEsol, and then, with r²SCAN, the best at each charge that the defect held. A relaxation stops, often at its first step in the second functional, once it is predicted to gain under 4 meV more in the first or 8 meV in the second, and that gain is counted. One that runs out of steps may have up to 50 meV left. The size correction (after Kumagai and Oba) uses a static permittivity of 5.0 to 7.4 by axis.", "Only the nearest neighbours are listed, so longer bonds may be left out.", "The remaining notes are on the crystal's structure and ground state.", "r²SCAN puts Cu's and Ag's filled d levels too high, so such a compound's gap is typically 0.6 to 1.1 eV too narrow, and can close."], "caution": "Some of these results are doubtful; see the notes after them.", "structure": {"cell": {"a": 15.517, "c": 7.322}, "sites": [["Ag", "18b", 0.0131, 0.4686, 0], ["B", "18b", 0.021, 0.1208, 0.6265], ["S", "18b", 0.0429, 0.2461, 0.6417], ["S", "18b", 0.131, 0.0229, 0.1217]], "relaxed_in": "r²SCAN", "starting_structure": "a guess, made by putting other elements into another crystal's structure, and relaxing or resizing it with learned potentials"}, "values": {"stable_charges": null, "transition_levels": null, "formation_energy_with_fermi_level_at_valence_band_top_eV": null, "formation_energy_with_fermi_level_in_mid_gap_eV": null}, "ground_state": {"method": "r²SCAN", "program": "our DFT code", "energy_above_hull_meV_per_atom": 0, "magnetic_order": "none"}, "notes_on_the_results": {"notes": ["The band edges are HSE06's, by our DFT code, 3.0 eV apart. Aligned by the mean electrostatic potential, HSE06's valence-band top lies 0.47 eV below r²SCAN's, and its conduction-band bottom 0.24 eV above r²SCAN's, whose gap is 2.33 eV with the supercell's settings. Unless it is said below, a deep level stays put while those edges move, so its depth changes by that edge's shift.", "The defect's levels aren't settled, since at a charge of −1 the whole cell rearranged. Started from the same rearrangement, the perfect supercell gains nothing that matters in PBEsol, so the rearrangement is the defect's own, and reaches too far for this cell.", "The study goes on without counting those runs of the defect, so none of the numbers below is settled. That leaves no calculated state at a charge of −1, though one there may be stable. It may lie far lower, so any formation energy below may be far too high, and any charge beyond those that were calculated is a guess. As the Fermi level rises through the gap, the defect's charge goes from +1 to 0, then −3. (+1/0) lies 1.28 eV above the valence-band top and 1.76 eV below the conduction-band bottom. (0/−3) isn't settled: at a charge of −1, a state that holds its hole may be missing. The charge of 0 may not be stable at all, since the state at a charge of −1 may lie lower. But one of the defect's orbitals is on the border between those that move with their band edge and those that don't, which leaves its formation energy unsettled.", "At a charge of −3, one Ag atom nearby moves 2.5 Å towards the site, and then has 4 S at 2.49 to 2.71 Å and 1 B at 2.76 Å, while one other Ag atom moves 1.8 Å towards the site. At a charge of 0, with one unpaired electron and 59% of the atoms' spin on two S, one S atom nearby moves 1.3 Å, and then has 1 S at 2.04 Å. At a charge of +1, one S atom nearby moves 1.7 Å, into the empty site, and then has 2 S at 2.07 Å.", "Formation energy, not settled: 2.11 eV with the Fermi level in mid-gap (0.86 eV at the valence-band top and −2.45 eV at the conduction-band bottom), under the conditions of growth that favour the defect most, with a chemical potential, counted from the element at 0 K, of −1.01 eV for B, in equilibrium with solid Ag₃BS₃ (structure by analogy) and solid BS₂. Under the conditions that favour it least, it costs 0.48 eV more. Where the energy is below zero, the defect would form until it had moved the Fermi level.", "At a charge of −2 the defect can capture an electron from the conduction-band bottom, which frees 1.62 eV. Its luminescence isn't settled, since its level (−2/−3) turns on whether one of its orbitals moves with a band edge, which is in doubt, so these numbers are only for information. The atoms then move, by 8.7 amu^½ Å in mass-weighted distance, and give 0.19 eV to phonons, so the emission peaks at 1.43 eV. Of that relaxation, 0.04 eV is the correction for the cell's size, mostly for the ions' polarisation beyond it. The motion and its forces are only those within the cell. By the forces that set off that motion, the phonons' mean energy is 34 meV, and so the Huang–Rhys factor is 5.5. That makes the band 0.19 eV wide at half its height in the cold, and 0.25 eV at 300 K. The two states' parabolas cross 2.7 eV up, which is the classical barrier to capture without light. Any error in HSE06's gap passes into these energies. This capture is at the level (−2/−3), 1.42 eV above the valence-band top and 1.62 eV below the conduction-band bottom. That isn't among the levels above, since the state at a charge of −2 misses being stable by 0.09 eV where it comes nearest. In that state, with one unpaired electron and 56% of the atoms' spin on three S and two Ag, one Ag atom nearby moves 2.8 Å, into the empty site, and then has 4 S at 2.47 to 2.63 Å and 1 B at 2.81 Å, while one other Ag atom moves 2.0 Å towards the site.", "At a charge of +1 at least one starting structure didn't settle, or rearranged the whole cell, and is left out. At a charge of −1 or above, the vacancy's holes can bond the anions around it in many ways. So further starting structures brought those anions together, or moved one towards the empty site. The most promising new structures, if any, were also relaxed in r²SCAN, and count where it finds them clearly lower. A still lower one isn't ruled out.", "These further numbers aren't settled. A state at a charge of −1 isn't counted, since the whole cell rearranged. If it is counted, then by r²SCAN's own states, at +1, 0, −1, −2 and −3, (+1/−1) lies 0.78 eV above the valence-band top, (−1/−3) lies 0.91 eV below the conduction-band bottom and the metastable (−1/−2) lies 0.21 eV below the conduction-band bottom. A carrier in a wide orbital is counted from its band edge there, and moves with it from r²SCAN to HSE06. The energy of so spread a hole depends on the cell. At its one k-point, the perfect crystal's highest filled level lies 0.09 eV below the valence-band top. The formation energy in mid-gap is then 0.90 eV, under the conditions of growth that favour the defect most.", "The remaining notes are on the crystal's structure and ground state.", "Only estimates put some other structures of this formula higher, so one may still be lower. They rest partly on stored DFT results in our DFT code's r²SCAN+rVV10, shifted by a fit to the scale of our DFT code's r²SCAN, and partly on a structure that a learned potential relaxed, and DFT didn't."], "on_the_method": {"known_error": "This sort of defect wasn't checked systematically, but donors' levels deeper than 0.1 eV were 0.4 eV from measured ones on average, and anion vacancies' 0.6 eV; formation energies were 0.5 eV off for Schottky and Frenkel pairs, nearly all in halides, and a like calculation of neutral oxygen vacancies was 0.8 eV off."}}, "run_times": {"this_property": ["Our DFT code, r²SCAN single point (24 atoms, 28 k-points): 29 s on 4 vCPUs (Intel Xeon).", "Our DFT code, HSE06 single point with band energies (24 atoms, 28 k-points, bands at 2 k-points): 3.8 min on 16 vCPUs (AMD EPYC).", "Our DFT code, r²SCAN single point with band energies (24 atoms, 54 k-points, bands at 4 k-points): 52 s on 4 vCPUs (Intel Xeon).", "Our DFT code, r²SCAN DFPT Γ-point phonons, permittivity and Born charges with their ground state (24 atoms, 32 k-points, further k-points of its own for the field's response): 95 s on 16 vCPUs (AMD EPYC).", "pydefect, finite-size charge corrections, 32 runs: 2 to 3 s each on 4 vCPUs, summing to 68 s.", "Its runs, timed or not, include those on the perfect crystal, and any on an element, but not those behind its hull of competing phases."]}}